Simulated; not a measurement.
{"formula": "Sc2ZrAu2", "space_group": "P4/mbm", "property": "electric field gradients and quadrupole couplings", "method": {"name": "r²SCAN", "program": "dft", "known_error": "These runs use's own PAW data, which differ from the ground state's."}, "notes": ["The gradients are for atoms at rest. Vzz is the tensor's principal value of largest size. A coupling is the size of eQVzz/h, for the isotope's tabulated quadrupole moment Q (Stone, IAEA, INDC(NDS)-0833, 2021).", "Spin–orbit coupling is left out, which can move the gradients at and beside Au. In our tests it moved some heavy elements' by next to nothing, and Bi's in Bi₂Se₃ by over half."], "caution": "Some of these results are doubtful; see the notes after them.", "structure": {"cell": {"a": 7.787, "c": 3.406}, "sites": [["Sc", "4g", 0.1642, 0.6642, 0], ["Zr", "2b", 0, 0, 0.5], ["Au", "4h", 0.3663, 0.8663, 0.5]], "relaxed_in": "r²SCAN", "starting_structure": "a calculated one from the Alexandria database"}, "values": {"sites": {"Sc": {"Vzz_1e21_V_per_m2": -1.58, "asymmetry": 0.3, "isotope": "45Sc", "quadrupole_coupling_size_MHz": 8.41, "highest_NQR_line_MHz": 1.78}, "Zr": {"Vzz_1e21_V_per_m2": 6.1, "asymmetry": 0.0, "isotope": "91Zr", "quadrupole_coupling_size_MHz": 26.0, "highest_NQR_line_MHz": 7.79}, "Au": {"Vzz_1e21_V_per_m2": 34.8, "asymmetry": 0.18, "Vzz_axis": "along c", "isotope": "197Au", "quadrupole_coupling_size_MHz": 460, "highest_NQR_line_MHz": 231}}}, "ground_state": {"method": "r²SCAN", "program": "dft", "energy_above_hull_meV_per_atom": 66, "magnetic_order": "none"}, "notes_on_the_results": {"notes": ["By Löwdin's projections in the DFT code, Au's d orbitals hold 9.55 electrons, and dxy + dx²−y² − (dxz + dyz)/2 − dz² is −0.06, with z along the axis of Vzz. These counts move charge from anions to cations, so they compare only between sites with like neighbours, and to about 0.03 electron. A positive imbalance makes Vzz more positive, but uneven p orbitals, which aren't counted, often outweigh it.", "The gradient at Au is less sure than the known error says. Those of linear gold(I) were 11 to 38% too small, and those of square-planar gold(III) up to 1.9 mm/s off, most of all where the measured one is near zero.", "At Sc and Zr, a coarser mesh of k-points may change the gradient by up to a quarter, or by 0.04 × 10²¹ V/m² where it is small."]}, "run_times": {"this_property": ["r²SCAN single point with electric field gradients (10 atoms, 1,944 k-points): 2.3 min on 4 vCPUs (Intel Xeon).", "r²SCAN single point with electric field gradients on a coarser k-mesh as a check (10 atoms, 832 k-points): 58 s on 4 vCPUs (Intel Xeon).", "r²SCAN single point (10 atoms, 450 k-points): 56 s on 4 vCPUs (Intel Xeon).", "Together these used 17 vCPU-minutes."]}}